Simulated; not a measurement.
{"formula": "C14H20CuN10O8", "space_group": "P-1", "property": "magnetic ground state among collinear orders", "method": {"name": "r²SCAN+rVV10", "program": "dft", "known_error": "On insulators without a U in our tests, it told rightly whether a magnet has a net moment or is an antiferromagnet in 124 of 135, missed measured ordered moments by 0.4 μB on average, and gave an order to 9 of 22 that really have none. Its competing phases and elements may have used any of our builds. Put on one zero, their energies agreed within 0.13 meV per atom in nine of ten, but about one magnetic run in fifty ended in another state."}, "notes": ["The moments are spins alone, and a site's is that within a sphere whose radius is about 0.4 of its atom's shortest bond.", "A label such as N1 counts that element's sites, in the structure's order.", "Without a U, the gap in r²SCAN+rVV10 of a compound with moments on an open d shell can be several times too narrow."], "caution": "Some of these results are doubtful; see the notes after them.", "structure": {"cell": {"a": 8.009, "b": 8.11, "c": 8.978, "alpha": 117.51, "beta": 102.78, "gamma": 98.33}, "sites": [["Cu", "1a", 0, 0, 0], ["C", "2i", -0.0037, 0.6638, 0.2399], ["C", "2i", 0.0725, 0.8234, 0.2305], ["C", "2i", 0.1151, 0.2857, 0.3974], ["C", "2i", 0.1659, 0.4283, 0.8949], ["C", "2i", 0.2192, 0.4767, 0.5216], ["C", "2i", 0.3162, 0.5304, 0.4337], ["C", "2i", 0.3305, 0.3608, 0.1238], ["O", "2i", 0.2603, 0.8934, 0.9322], ["O", "2i", 0.3032, 0.9393, 0.6525], ["O", "2i", 0.3992, 0.1579, 0.5915], ["O", "2i", 0.4819, 0.8001, 0.1475], ["N", "2i", 0.0376, 0.1697, 0.9007], ["N", "2i", 0.1473, 0.2249, 0.2436], ["N", "2i", 0.1824, 0.3251, 0.9767], ["N", "2i", 0.27, 0.3766, 0.2681], ["N", "2i", 0.4063, 0.0985, 0.6968], ["H", "2i", 0.0183, 0.1901, 0.4102], ["H", "2i", 0.0529, 0.6222, 0.333], ["H", "2i", 0.199, 0.933, 0.3135], ["H", "2i", 0.2212, 0.5661, 0.6559], ["H", "2i", 0.2691, 0.5587, 0.9423], ["H", "2i", 0.3005, 0.914, 0.8452], ["H", "2i", 0.3601, 0.8875, 0.0126], ["H", "2i", 0.3894, 0.2408, 0.0793], ["H", "2i", 0.4104, 0.664, 0.4723], ["H", "2i", 0.4268, 0.498, 0.1702]], "relaxed_in": "r²SCAN+rVV10", "starting_structure": "a measured one from the Crystallography Open Database"}, "values": {"magnetic_order": "ferromagnetic", "kind_of_order_is_decided_in_this_method": false, "net_moment_μB_per_formula_unit": 1.0, "magnetisation_T": 0.024, "site_moments_μB": {"Cu": 0.69, "N1": 0.05, "N2": 0.05}}, "ground_state": {"method": "r²SCAN+rVV10", "program": "dft", "energy_above_hull_meV_per_atom": 385}, "notes_on_the_results": {"notes": ["Its volume ends 8% smaller than in the measured structure from which it began. The calculation leaves out thermal and zero-point expansion.", "The magnetic order is undecided, since the lowest states are too close to rank with confidence. One of them has opposed spins and no net moment, and the values are for another. The spins lie 8.0 Å or more apart and hardly couple, so they would be paramagnetic at all but the lowest temperatures.", "This is the lowest state found from 13 collinear starts. With the full k-points, and relaxed only where that promised a gain, the best other state, in which the share of Cu–Cu pairs that are opposed is all at 8.01 Å, all at 8.11 Å and none at 8.90 Å, lies within 0.1 meV per Cu of it."]}}